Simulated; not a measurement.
{"material": "amorphous SiO₂/largely crystalline HfO₂ with an oxide layer of 50% Ta and 50% Y, at 3.6×10¹⁴ cations/cm²", "family": "thinner and thicker dipole layers between amorphous silica and largely crystalline hafnia", "design": {"dopant": "Y", "codopant": "Ta", "share": 50, "cations": 4}, "added_cations_1e14_per_cm2": {"Ta": 1.81, "Y": 1.81}, "method": "Learned potentials made this structure. NEP89 quenched the two films, and PET-MAD relaxed them, and then, with every mass set to 25 u, melted the middle of the stack at 5000 K, held it at 3200 K for 4.5 ps, cooled it to 1400 K in 9 ps and then to 100 K, and relaxed it. r²SCAN at 500 eV (PAW, Γ point, dipole correction) then relaxed it for up to 12 steps, towards 0.12 eV/Å. Atoms tagged 0 stayed where the potentials put them, and those tagged 2 moved as one body. The undoped stacks' and crystalline oxides' values were calculated beforehand in the DFT code, with the same PAW files. A threshold shift is the vacuum step of a blank, which is the same stack with a layer of HfO₂, less this stack's. The blank's layer has as many cations as this one. What HSE06 adds to the blank is taken from a blank with eight. No cell was tested for whether bonds still join the silica to the hafnia.", "check_against_measurements": "At this dose the method failed its check. With La, Al and Y, mean shifts from the blank were 0.165 V off, where predicting no shift gives 0.166, though the three came out in the measured order. From the stack with no layer, which wasn't the check's zero, they were 0.05 V off. The measured values were interpolated or scaled from other doses, and the other elements and quantities are unchecked at this one. Measured with Ta alone, in other stacks: about +0.1 V from a cap of unknown dose (Sato et al., VLSI Symposium 2008). Measured with Y alone, in other stacks: −0.14 V for 0.1 nm of its oxide, and −0.22 V for 0.7 nm (Zheng et al., IEEE Transactions on Electron Devices, 2022).", "limits": "There is no silicon channel, gate metal or fixed charge, and the layer was put at the interface by hand. The potentials have no explicit long-range electrostatics. PET-MAD's energies favour large dipoles more than r²SCAN's do, so it probably exaggerates differences between layers. The slab's free faces can set its gap. The melt's height is fixed by an assumed volume for each oxide, which the added thickness mostly repeats.", "note": "This is one small glass. Its step scatters from glass to glass by 0.6 to 1.2 V, depending on the layer, so only the mean of many is a prediction. A state's shares are as the DFT code divides it among the atoms, and another division would give other shares.", "zero_of_the_shifts": "The blank only adds HfO₂ to HfO₂, which should shift nothing, yet its vacuum step lies 0.21 ± 0.05 V from that of the stack with no layer, for an unknown cause. So the zero of these shifts is unsure by about that much, and those from the blank were mostly more negative than the measured ones. This layer's mean shift is negative from the blank and positive from the stack with no layer, so the calculation doesn't show which way it moves a threshold.", "threshold_shift_of_all_cells_V": {"mean": -0.13, "standard_error": 0.082, "cells": 127, "mean_from_the_stack_with_no_layer": 0.084}, "r2SCAN": {"vacuum_step_hafnia_less_silica_eV": -0.853, "slab_gap_eV": 3.675, "highest_filled_state_shares": {"O": 0.92, "Si": 0.01, "Hf": 0.05, "Y": 0.01, "Ta": 0.0}, "lowest_empty_state_shares": {"O": 0.36, "Si": 0.0, "Hf": 0.13, "Y": 0.0, "Ta": 0.5}, "threshold_shift_V": -0.398, "largest_force_left_eV_per_angstrom": 0.166, "dopants": {"Ta": {"effective_coordination_number": 5.19, "oxygen_bond_angstrom": 1.961, "share_of_its_oxygens_on_Si": 0.18, "share_of_its_oxygens_on_Hf": 0.73}, "Y": {"effective_coordination_number": 5.65, "oxygen_bond_angstrom": 2.254, "share_of_its_oxygens_on_Si": 0.69, "share_of_its_oxygens_on_Hf": 0.38}}, "Si_O_Si_bridges": 43, "oxygens_on_one_Si": 9, "O_O_bonds": 0}, "structure_from_the_learned_potentials": {"cell_angstrom": [10.5, 10.5, 28.0], "elements": "O O Si O O O O O O Si Si Si Si O O Si O Si O O O Si Si O O Si O O Si O O O O Si O Si Si O O Si O O O O O O O O Si O O O Si O O O O Si Si Si Si O Si Si O O O O O Si O O Hf O O Hf O Hf Hf O O O Hf Hf O O Hf O Hf O Hf O O O Hf O Hf O O O O O Hf O O O O O O O O O O O O O O O O Hf O O Hf Hf O O O Hf O O Hf Hf O O O Hf O O Hf Hf O Hf Hf Hf O O O Y Y Ta Ta O O O O O", "tags": "110010010100100011101110111010101001111001101001011001010110000100111010212121212121211122222212111112212222111211112111111211222211222212212122111111111111", "positions_angstrom": [[1.371, 4.697, 11.8], [4.6, 8.484, 10.146], [0.344, 5.976, 6.38], [9.718, 9.804, 5.568], [5.51, 1.7, 10.423], [4.152, 6.838, 8.066], [7.251, 0.693, 5.452], [9.479, 4.651, 10.864], [0.529, 8.757, 7.687], [6.548, 0.602, 11.075], [0.458, 9.596, 9.059], [3.5, 6.407, 6.639], [7.931, 4.777, 10.518], [6.832, 5.11, 6.93], [0.654, 3.058, 8.111], [5.507, 4.121, 6.798], [7.071, 10.192, 9.886], [10.204, 8.364, 11.594], [7.822, 5.768, 9.247], [6.113, 8.684, 8.072], [1.833, 2.499, 10.339], [5.662, 3.204, 9.803], [10.439, 5.49, 11.869], [4.323, 5.068, 6.182], [0.26, 0.724, 11.982], [1.625, 10.255, 11.712], [4.309, 8.085, 12.856], [5.189, 3.599, 8.306], [0.542, 2.094, 9.387], [5.562, 2.706, 5.926], [4.896, 4.231, 10.822], [8.28, 10.356, 7.656], [9.216, 2.745, 12.933], [6.818, 10.139, 8.339], [4.544, 0.043, 5.536], [2.225, 3.396, 11.6], [4.596, 6.957, 14.011], [5.609, 10.193, 12.042], [9.814, 9.125, 10.173], [5.759, 1.071, 6.089], [3.595, 9.379, 7.686], [6.681, 7.767, 11.865], [6.055, 3.069, 12.95], [9.48, 6.137, 7.309], [3.364, 6.958, 15.031], [8.721, 3.647, 7.66], [3.735, 7.748, 5.677], [1.713, 9.619, 10.181], [0.486, 8.895, 6.052], [7.913, 0.976, 11.842], [0.165, 6.905, 11.095], [1.92, 6.02, 6.857], [4.563, 8.34, 8.49], [9.696, 2.176, 10.266], [1.916, 9.595, 5.608], [7.262, 3.403, 9.99], [0.292, 7.362, 5.483], [5.325, 8.546, 11.651], [5.611, 4.478, 12.301], [8.717, 0.44, 6.184], [3.476, 9.358, 6.058], [0.119, 4.393, 5.901], [10.071, 3.192, 6.895], [9.409, 1.624, 11.781], [9.642, 1.796, 6.182], [0.574, 0.648, 8.683], [1.027, 8.926, 12.539], [2.929, 0.352, 12.287], [4.824, 5.539, 13.198], [8.234, 5.179, 7.797], [9.207, 8.489, 12.862], [5.866, 0.78, 7.686], [6.534, 5.868, 21.021], [1.157, 5.726, 16.941], [4.786, 6.982, 20.73], [6.45, 6.658, 16.866], [6.533, 4.495, 22.493], [4.745, 4.174, 18.393], [1.287, 3.205, 22.121], [7.411, 8.203, 17.65], [3.036, 4.496, 22.492], [6.442, 0.14, 18.883], [8.286, 8.455, 22.117], [6.329, 1.475, 17.024], [1.288, 9.71, 20.534], [3.312, 3.087, 12.622], [8.33, 4.328, 18.459], [1.279, 2.859, 16.755], [3.034, 5.868, 21.018], [3.035, 9.745, 22.493], [10.036, 0.622, 21.017], [10.035, 4.498, 22.494], [3.036, 2.055, 22.548], [6.536, 7.305, 22.546], [1.239, 9.539, 18.379], [1.287, 4.459, 20.537], [1.246, 4.156, 18.354], [10.051, 5.671, 18.879], [10.004, 8.306, 18.356], [9.799, 5.742, 13.274], [8.978, 2.847, 15.754], [8.284, 4.46, 20.538], [8.286, 3.204, 22.121], [9.206, 7.608, 15.447], [10.036, 2.057, 22.545], [3.035, 7.304, 22.544], [4.786, 1.733, 20.73], [10.036, 7.308, 22.545], [8.237, 0.654, 17.096], [4.757, 2.763, 16.954], [8.43, 5.714, 16.943], [8.284, 9.709, 20.533], [6.583, 1.726, 15.029], [10.095, 0.354, 18.854], [4.73, 5.44, 16.834], [3.024, 0.311, 18.893], [8.285, 6.984, 20.729], [2.966, 3.1, 18.636], [6.507, 5.607, 18.818], [8.312, 9.711, 18.454], [2.797, 8.297, 18.404], [9.902, 3.083, 18.389], [10.151, 1.533, 16.799], [6.535, 0.619, 21.02], [1.369, 0.321, 16.926], [6.793, 3.044, 18.3], [10.035, 9.748, 22.487], [1.287, 8.455, 22.117], [4.785, 9.706, 20.536], [1.287, 1.736, 20.73], [0.018, 8.914, 14.608], [2.991, 1.662, 16.97], [4.786, 4.457, 20.535], [6.536, 2.055, 22.546], [6.536, 9.746, 22.492], [4.786, 8.452, 22.119], [3.055, 5.598, 18.809], [8.285, 1.736, 20.729], [3.035, 0.619, 21.021], [3.111, 6.784, 17.026], [1.285, 6.985, 20.728], [4.593, 9.497, 18.449], [10.035, 5.87, 21.021], [4.786, 3.204, 22.119], [4.895, 7.866, 17.344], [3.179, 1.514, 15.078], [10.03, 0.132, 15.156], [4.42, 1.396, 13.48], [7.846, 6.782, 13.507], [10.076, 6.866, 17.081], [7.823, 3.04, 14.302], [1.01, 8.162, 16.305], [7.088, 5.18, 11.853], [7.384, 4.766, 14.589], [4.745, 0.195, 16.901], [6.022, 7.187, 14.856]]}, "structure_after_r2SCAN": {"cell_angstrom": [10.5, 10.5, 28.0], "elements": "O O Si O O O O O O Si Si Si Si O O Si O Si O O O Si Si O O Si O O Si O O O O Si O Si Si O O Si O O O O O O O O Si O O O Si O O O O Si Si Si Si O Si Si O O O O O Si O O Hf O O Hf O Hf Hf O O O Hf Hf O O Hf O Hf O Hf O O O Hf O Hf O O O O O Hf O O O O O O O O O O O O O O O O Hf O O Hf Hf O O O Hf O O Hf Hf O O O Hf O O Hf Hf O Hf Hf Hf O O O Y Y Ta Ta O O O O O", "tags": "110010010100100011101110111010101001111001101001011001010110000100111010212121212121211122222212111112212222111211112111111211222211222212212122111111111111", "positions_angstrom": [[1.221, 4.599, 11.929], [4.547, 8.528, 10.11], [0.344, 5.976, 6.38], [9.718, 9.804, 5.568], [5.493, 1.625, 10.351], [4.152, 6.838, 8.066], [7.251, 0.693, 5.452], [9.356, 4.665, 10.951], [0.529, 8.757, 7.687], [6.529, 0.572, 11.063], [0.458, 9.596, 9.059], [3.5, 6.407, 6.639], [7.836, 4.78, 10.512], [6.832, 5.11, 6.93], [0.654, 3.058, 8.111], [5.507, 4.121, 6.798], [7.089, 10.166, 9.888], [10.179, 8.333, 11.564], [7.801, 5.768, 9.238], [6.113, 8.684, 8.072], [1.807, 2.534, 10.331], [5.62, 3.134, 9.773], [10.335, 5.462, 11.969], [4.323, 5.068, 6.182], [0.276, 0.771, 11.95], [1.596, 10.241, 11.659], [4.112, 8.096, 12.706], [5.189, 3.599, 8.306], [0.519, 2.1, 9.393], [5.562, 2.706, 5.926], [4.76, 4.125, 10.736], [8.28, 10.356, 7.656], [9.118, 2.715, 13.002], [6.818, 10.139, 8.339], [4.544, 0.043, 5.536], [2.127, 3.352, 11.66], [4.294, 6.872, 13.77], [5.577, 10.182, 12.031], [9.796, 9.087, 10.143], [5.759, 1.071, 6.089], [3.595, 9.379, 7.686], [6.56, 7.764, 11.85], [5.911, 3.002, 12.799], [9.48, 6.137, 7.309], [2.983, 6.778, 14.672], [8.721, 3.647, 7.66], [3.735, 7.748, 5.677], [1.682, 9.533, 10.16], [0.486, 8.895, 6.052], [7.881, 0.984, 11.84], [0.161, 6.852, 11.175], [1.92, 6.02, 6.857], [4.563, 8.34, 8.49], [9.673, 2.199, 10.284], [1.916, 9.595, 5.608], [7.21, 3.39, 9.987], [0.292, 7.362, 5.483], [5.227, 8.57, 11.61], [5.456, 4.436, 12.19], [8.717, 0.44, 6.184], [3.476, 9.358, 6.058], [0.119, 4.393, 5.901], [10.071, 3.192, 6.895], [9.385, 1.631, 11.804], [9.642, 1.796, 6.182], [0.574, 0.648, 8.683], [0.95, 8.97, 12.538], [2.976, 0.337, 11.98], [4.529, 5.475, 12.948], [8.234, 5.179, 7.797], [9.134, 8.444, 12.785], [5.866, 0.78, 7.686], [6.078, 5.404, 20.554], [0.713, 5.239, 16.478], [4.33, 6.518, 20.263], [5.956, 6.222, 16.534], [6.077, 4.031, 22.026], [4.296, 3.708, 17.914], [0.831, 2.74, 21.654], [6.727, 7.787, 17.503], [2.58, 4.031, 22.025], [6.002, -0.23, 18.453], [7.83, 7.991, 21.65], [5.926, 1.07, 16.657], [0.832, 9.246, 20.068], [3.202, 3.027, 12.687], [7.915, 3.847, 17.898], [0.805, 2.356, 16.386], [2.578, 5.404, 20.552], [2.579, 9.281, 22.026], [9.58, 0.158, 20.55], [9.579, 4.034, 22.027], [2.58, 1.59, 22.081], [6.08, 6.84, 22.079], [0.832, 9.033, 17.942], [0.831, 3.995, 20.07], [0.84, 3.718, 17.942], [9.619, 5.218, 18.41], [9.552, 7.847, 18.044], [9.655, 5.729, 13.358], [8.271, 2.744, 15.928], [7.828, 3.996, 20.071], [7.83, 2.74, 21.654], [8.891, 7.69, 15.321], [9.58, 1.592, 22.078], [2.579, 6.84, 22.077], [4.33, 1.269, 20.264], [9.58, 6.843, 22.078], [7.775, 0.146, 16.651], [4.273, 2.3, 16.416], [8.011, 5.494, 16.549], [7.828, 9.245, 20.066], [6.294, 1.456, 14.692], [9.682, -0.077, 18.374], [4.264, 5.001, 16.376], [2.556, -0.145, 18.355], [7.829, 6.52, 20.263], [2.547, 2.629, 18.187], [6.065, 5.12, 18.349], [7.852, 9.225, 18.022], [2.409, 7.842, 18.123], [9.515, 2.648, 18.15], [9.652, 1.148, 16.555], [6.079, 0.155, 20.554], [0.8, -0.265, 16.343], [6.255, 2.624, 17.943], [9.579, 9.284, 22.02], [0.831, 7.99, 21.65], [4.329, 9.242, 20.069], [0.831, 1.272, 20.263], [-0.194, 8.993, 14.544], [2.529, 1.165, 16.534], [4.33, 3.993, 20.068], [6.08, 1.59, 22.08], [6.08, 9.281, 22.025], [4.33, 7.988, 21.652], [2.58, 5.131, 18.358], [7.829, 1.271, 20.262], [2.579, 0.155, 20.554], [2.61, 6.405, 16.628], [0.829, 6.52, 20.262], [4.214, 9.052, 17.988], [9.578, 5.406, 20.554], [4.33, 2.739, 21.652], [4.383, 7.413, 16.915], [2.607, 0.927, 14.655], [9.49, 0.191, 14.688], [4.235, 1.253, 13.443], [7.686, 6.803, 13.461], [9.701, 6.461, 16.724], [7.517, 2.89, 14.146], [0.759, 7.716, 16.13], [6.908, 5.192, 11.784], [7.064, 4.617, 14.408], [4.374, -0.247, 16.429], [5.709, 7.032, 14.616]]}, "run_times": ["melt and quench of 2 cells with the learned potential PET-MAD, 64 runs (156 atoms): 2,221 to 5,518 s each on 4 vCPUs (AMD EPYC, Intel Xeon).", "r²SCAN relaxation, 127 runs (156 atoms): 96 to 543 s each on 16 vCPUs (AMD EPYC, Intel Xeon).", "HSE06 single point, 4 runs (156 atoms): 345 to 803 s each on 16 vCPUs (AMD EPYC, Intel Xeon)."]}